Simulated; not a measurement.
{"formula": "RaTiSi2O7", "space_group": "P-1", "property": "electric field gradients and quadrupole couplings", "method": {"name": "r²SCAN", "program": "dft", "known_error": "In our tests on 74 crystals, 83 quadrupole couplings of various elements lay typically 10% from the measured ones, and within 25% four times in five, though small ones can be far off."}, "notes": ["The gradients are for atoms at rest. Vzz is the tensor's principal value of largest size. A coupling is the size of eQVzz/h, for the isotope's tabulated quadrupole moment Q (Stone, IAEA, INDC(NDS)-0833, 2021). A site's number counts its element's sites in the structure's order.", "We haven't compared a gradient at Ra with measurement, so the known error doesn't cover it.", "The values leave out spin–orbit coupling.", "The remaining notes are on the crystal's structure and ground state.", "Nearly all the compounds of Ra from which the hull is built are copies of like elements' compounds, so a missing competing phase is likelier than usual.", "In a wide-gap oxide of Ti, V, Nb, Ta, Mo or W, the gap in r²SCAN is typically 0 to 15% below the measured edge of absorption, by our tests."], "structure": {"cell": {"a": 7.08, "b": 7.083, "c": 7.587, "alpha": 114.77, "beta": 115.37, "gamma": 90.63}, "sites": [["Ra", "2i", 0.2359, 0.2638, 0.4977], ["Ti", "2i", 0.1423, 0.641, 0.287], ["Si", "2i", 0.2914, 0.8095, 0.0546], ["Si", "2i", 0.2886, 0.2341, 0.0038], ["O", "2i", 0.0834, 0.6178, 0.8699], ["O", "2i", 0.0841, 0.2015, 0.7785], ["O", "2i", 0.2071, 0.7018, 0.5484], ["O", "2i", 0.2516, 0.0286, 0.0396], ["O", "2i", 0.3319, 0.8524, 0.2966], ["O", "2i", 0.3311, 0.4446, 0.2261], ["O", "2i", 0.5035, 0.7493, 0.0337]], "relaxed_in": "r²SCAN", "starting_structure": "a guess, made by putting other elements into another crystal's structure, with its cell estimated from like compounds, by learned potentials and a fit to DFT's volumes"}, "values": {"sites": {"Ra": {"Vzz_1e21_V_per_m2": 14.2, "asymmetry": 0.41}, "Ti": {"Vzz_1e21_V_per_m2": 2.94, "asymmetry": 0.77, "Vzz_axis": "at 25° to its shortest bond (to O)", "isotope": "49Ti", "quadrupole_coupling_size_MHz": 17.6, "highest_NQR_line_MHz": 3.52}, "Si1": {"Vzz_1e21_V_per_m2": 1.62, "asymmetry": 0.52}, "Si2": {"Vzz_1e21_V_per_m2": -2.19, "asymmetry": 0.58}, "O1": {"Vzz_1e21_V_per_m2": 5.7, "asymmetry": 0.35, "isotope": "17O", "quadrupole_coupling_size_MHz": 3.53, "highest_NQR_line_MHz": 1.03}, "O2": {"Vzz_1e21_V_per_m2": 5.05, "asymmetry": 0.43, "isotope": "17O", "quadrupole_coupling_size_MHz": 3.12, "highest_NQR_line_MHz": 0.906}, "O3": {"Vzz_1e21_V_per_m2": -1.37, "asymmetry": 0.48, "isotope": "17O", "quadrupole_coupling_size_MHz": 0.848, "highest_NQR_line_MHz": 0.244}, "O4": {"Vzz_1e21_V_per_m2": 8.83, "asymmetry": 0.16, "isotope": "17O", "quadrupole_coupling_size_MHz": 5.47, "highest_NQR_line_MHz": 1.63}, "O5": {"Vzz_1e21_V_per_m2": 4.41, "asymmetry": 0.28, "isotope": "17O", "quadrupole_coupling_size_MHz": 2.73, "highest_NQR_line_MHz": 0.807}, "O6": {"Vzz_1e21_V_per_m2": 5.13, "asymmetry": 0.46, "isotope": "17O", "quadrupole_coupling_size_MHz": 3.18, "highest_NQR_line_MHz": 0.917}, "O7": {"Vzz_1e21_V_per_m2": 8.89, "asymmetry": 0.15, "isotope": "17O", "quadrupole_coupling_size_MHz": 5.5, "highest_NQR_line_MHz": 1.64}}}, "ground_state": {"method": "r²SCAN", "program": "dft", "energy_above_hull_meV_per_atom": 14, "magnetic_order": "none"}, "run_times": {"this_property": ["r²SCAN single point with electric field gradients (22 atoms, 150 k-points): 24 s on 16 vCPUs (Intel Xeon)."]}}